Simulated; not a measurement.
{"formula": "K2SrUCl8", "space_group": "P2/m", "property": "magnetic ground state among collinear orders", "method": {"name": "r²SCAN+U (U = 1 eV on uranium)", "program": "dft", "known_error": "On oxides and halides of Ce and uranium we have tested it on only two measured magnets, which are too few to give its error."}, "notes": ["The moments are spins alone, and a site's is that within a sphere whose radius is about 0.4 of its atom's shortest bond.", "The values with spin–orbit coupling rest on a further run, with no atom moved and the spins started along c. All the others leave it out. A small change in an actinide's spin doesn't show that the coupling matters little.", "The moments on uranium are the spins alone, without the orbital moment, which opposes the spin and is usually as large or larger. The real moments on uranium, and their order, may be quite different, or they may vanish.", "In our tests on UO₂, CeO₂ and CeF₃, the gap in r²SCAN+U was about 1 to 3 eV too narrow (against the measured gaps in Chen and Kaltsoyannis, J. Phys. Chem. C 126, 11426, 2022; Lukens et al., Chemical Science, 2023; and Itoh et al., Journal of Luminescence, 2009).", "With spin–orbit coupling a gap in r²SCAN+U is usually too narrow, so it needn't be nearer the real one than the gap without."], "caution": "Some of these results are doubtful; see the notes after them.", "structure": {"cell": {"a": 7.064, "b": 8.853, "c": 6.611, "beta": 92.88}, "sites": [["K", "2i", 0, 0.2464, 0], ["Sr", "1g", 0.5, 0, 0.5], ["U", "1h", 0.5, 0.5, 0.5], ["Cl", "2m", 0.2554, 0, 0.1584], ["Cl", "2n", 0.2808, 0.5, 0.1702], ["Cl", "4o", 0.2882, 0.2779, 0.6393]], "relaxed_in": "r²SCAN+U (U = 1 eV on uranium)", "starting_structure": "a calculated one from the Alexandria database"}, "values": {"magnetic_order": "ferromagnetic", "kind_of_order_is_decided_in_this_method": false, "net_moment_μB_per_formula_unit": 2.0, "magnetisation_T": 0.056, "site_moments_μB": {"U": 1.88}, "with_spin_orbit": {"sizes_of_spin_moments_μB": {"U": 1.76}, "net_spin_moment_μB_per_formula_unit": 1.89}, "without_it_on_the_same_k_points": {"sizes_of_spin_moments_μB": {"U": 1.88}, "net_spin_moment_μB_per_formula_unit": 2.0}, "list_of_orders": [{"order": "spins opposed in all of the U–U pairs at 6.61 Å, all at 7.06 Å and none at 8.85 Å", "energy_meV_per_magnetic_atom": -0.5}, {"order": "spins opposed in none of the U–U pairs at 6.61 Å, all at 7.06 Å and none at 8.85 Å", "energy_meV_per_magnetic_atom": -0.5}, {"order": "spins opposed in none of the U–U pairs at 6.61 Å, all at 7.06 Å and all at 8.85 Å", "energy_meV_per_magnetic_atom": -0.5}, {"order": "spins opposed in all of the U–U pairs at 6.61 Å, none at 7.06 Å and none at 8.85 Å", "energy_meV_per_magnetic_atom": -0.4}, {"order": "parallel spins", "energy_meV_per_magnetic_atom": 0}]}, "ground_state": {"method": "r²SCAN+U", "program": "dft", "energy_above_hull_meV_per_atom": 70}, "notes_on_the_results": {"notes": ["By their coarse meshes of k-points, the list's energies can be several meV off.", "The lowest orders that were compared lie within 1 meV per magnetic atom of each other, so in this method the crystal would order only below about 10 K, if at all, unless other pairs of spins couple more strongly.", "The magnetic order is undecided, since the lowest states are too close to rank with confidence. One of them has opposed spins and no net moment, and the values are for another.", "This is the lowest state found from 13 collinear starts. The list's distances and energies, per U, are from rougher runs with fewer k-points, on the structure relaxed from parallel spins. With the full k-points, and relaxed only where that promised a gain, the best other state lies within 0.1 meV per U of it. The list leaves out further states, from −0.4 up.", "The electrons with a U may settle in several states, and this is the lowest that a search found in this cell."]}}